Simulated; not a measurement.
{"formula": "MnNi2Au", "space_group": "P4/mmm", "property": "magnetocrystalline anisotropy and orbital moments", "method": {"name": "r²SCAN with spin–orbit coupling, in the projected form, by second variation, summed by tetrahedra", "program": "dft", "known_error": "On 20 ferromagnetic metals in our tests, given their measured structures and orders, it had the measured easy direction for 16 and the anisotropy constant within a factor of two for 10, but another order can reverse its sign. r²SCAN has no unique form for spins that can tilt. On 60 random magnets with small cells, in the DFT code but with smearing, older PAW data and coarser k-meshes, the spin–orbit part in its multicollinear form, which we trust less, differed from the projected form's by a median of 21%, and had the other sign for 6. In the projected form, second variation came within 10% of self-consistent runs for 56 of the 58 of those that had both."}, "notes": ["The anisotropy field is 2K/M, the magnetic hardness is √(K/μ₀M²), and the bound on the energy product is for a coercivity as large as that field.", "With so heavy an element, second variation can be a third off a self-consistent result.", "The anisotropy is for 0 K, and includes the dipolar energy. We haven't tested the orbital moments against measurements.", "The remaining notes are on the crystal's structure and ground state.", "r²SCAN can give a metal moments that are too large, or that the real one lacks, and can choose the wrong order."], "structure": {"cell": {"a": 3.79, "c": 3.633}, "sites": [["Mn", "1a", 0, 0, 0], ["Ni", "2e", 0, 0.5, 0.5], ["Au", "1c", 0.5, 0.5, 0]], "relaxed_in": "r²SCAN", "starting_structure": "a calculated one from the Alexandria database"}, "values": {"anisotropy_constant_MJ_per_m3": 0.7, "anisotropy_energy_meV_per_magnetic_atom": 0.076, "easy_axis": "c", "direction_is_clear_of_the_k_point_error": true, "anisotropy_field_T": 1.5, "magnetic_hardness_parameter": 0.79, "bound_on_the_energy_product_kJ_per_m3": 281, "spin_magnetisation_T": 1.19, "orbital_moments_μB": {"spins along c": {"Mn": 0.006, "Ni": 0.043, "Au": 0.037}, "spins along a": {"Mn": 0.013, "Ni": 0.034, "Au": 0.042}}}, "ground_state": {"method": "r²SCAN", "program": "dft", "energy_above_hull_meV_per_atom": 43, "magnetic_order": "ferromagnetic"}, "notes_on_the_results": {"notes": ["Spin–orbit coupling is added to the collinear state by second variation. In r²SCAN the spin moments within atomic spheres are Mn 3.86, Ni 0.74, Au 0.12 μB. The magnetic atoms are taken to be those of Mn and Ni.", "The easy axis is c. Spins at right angles to it, along a, cost 0.076 meV per magnetic atom more, so K = 0.70 MJ/m³, to within about 0.09 from the k-points and how they are summed.", "In meV per magnetic atom, the energy along a less that along c is made of +0.062 from spin–orbit coupling in second variation with smearing, +0.006 from removing the smearing and +0.009 from the dipolar fields between the atoms (without a sample's shape). Half the change in each element's spin–orbit energy is Mn +0.025, Ni +0.045, Au −0.018. That splits what two elements cause together equally between them, and would add up to the first part if second order were exact.", "Orbital moments are means over a site's atoms, projected on orthogonalised (Löwdin) atomic orbitals, in second variation, and positive where parallel to the atom's spin.", "The dipolar part is summed over the spin density of the run without spin–orbit coupling. It leaves out each atom's field on itself, taking an atom to be all the points that lie nearest to it.", "In its projected form, r²SCAN sees the spin density only along the direction that is being tested, so a tilt of the spins away from that direction has no exchange field.", "The finest k-mesh has 18,522 points. The directions' energies are summed on it by tetrahedra, which have no smearing but converge more slowly with the k-mesh. The density, the spin and orbital moments and the elements' shares have a Gaussian smearing of 0.1 eV. The PAW data and the cutoff, of 528 eV, are the defaults of the DFT code."]}, "run_times": {"this_property": ["r²SCAN single point (4 atoms, 686 k-points, spin-polarised): 10 s on 4 vCPUs (Intel Xeon).", "NumPy and SciPy, dipolar sum over the spin density: 1 s on 4 vCPUs (Intel Xeon).", "r²SCAN single point with force-theorem magnetic anisotropy, continued from the converged state, 2 runs (4 atoms, 686 k-points, spin-polarised): 53 s (5,488-point k-mesh for the non-self-consistent bands) and 2.1 min (18,522-point k-mesh for the non-self-consistent bands) on 4 vCPUs (Intel Xeon).", "Together these used 13 vCPU-minutes."]}}